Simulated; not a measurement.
{"title": "Selective deposition: Hf(NMe₂)₄ [tetrakis(dimethylamido)hafnium] on a layer of the inhibitor BuSH [butanethiol] on amorphous Ta₂O₅ with 4.7 OH per nm²", "layer": {"each_molecule_binds_by": "BuSH + OH* → C₄H₉S* + H₂O", "molecules_in_the_full_cell": 4, "molecules_per_nm2": 3.1, "note": "The layer is taken as given here, whether or not it would form and last at a process's temperature."}, "notation": "A star marks what is bound to the surface, and an inhibitor's group is written as its formula in square brackets.", "series": [{"series": "Selective deposition: Hf(NMe₂)₄ [tetrakis(dimethylamido)hafnium] on a layer of BuSH [butanethiol] on each surface", "what_changes": "the surface"}, {"series": "Selective deposition: each precursor on a layer of BuSH [butanethiol] on amorphous Ta₂O₅ with 4.7 OH per nm²", "what_changes": "the precursor"}, {"series": "Selective deposition: Hf(NMe₂)₄ [tetrakis(dimethylamido)hafnium] on a layer of each inhibitor on amorphous Ta₂O₅ with 4.7 OH per nm²", "what_changes": "the inhibitor"}], "method": {"slab": "The slab was cut from a glass that the learned potential PET-MAD-S 1.6 quenched from the melt, and that r²SCAN+rVV10 relaxed to zero stress. Its lower part is held, and carries three split water molecules. That potential placed the water, and annealed the slab, and r²SCAN+rVV10 then chose among several forms. Learned potentials proposed the layer's packing. For this record DFT relaxed all but the 49 held atoms of the slab's 150 (Ta₂₄C₁₆H₄₄S₄O₆₂), in a periodic cell of 11.13 by 11.42 Å at 92° (1.27 nm²) that is 32.5 Å high. Those atoms and that height are the full layer's.", "dft": "Plane-wave PAW DFT, with a cutoff of 540 eV (around which the plane waves fade out), the Γ point alone, Gaussian smearing of 0.01 eV and a dipole correction. Each gas is one molecule in a box, at the same cutoff. Structures were converged on r²SCAN+rVV10's own forces, to 0.05 eV/Å, or at worst 0.1, unless a doubt says otherwise, by our optimiser, in which a learned potential only chooses the next point. Each energy is then a single point with a search for lower electronic states, magnetic ones included. The values in HSE06-D3(BJ), optB88-vdW, rev-vdW-DF2 and ωB97M-V are such single points on r²SCAN+rVV10's structures, and not those methods' own minima or saddles.", "search": "The structures were proposed by the potential PET-MAD (PET-MAD-S 1.6, learned from r²SCAN without spin), with D3(BJ) added. For binding, the whole precursor was dropped on the layer from up to 30 starts, and the lowest were briefly annealed with the layer. A reaction's own start counts as bound too, unless the potential's way in to it has a hump that would hinder it. A lower start behind such a hump is noted, or listed as a reaction if it binds by over 1.8 eV. Each search's energies count from the lowest, in DFT, of a few forms of the layer alone, among them any lower one that it had itself made. These reactions were searched, unless a note says otherwise: the sort that is fastest on the clean face and up to two others, at the roomiest places that the layer leaves, and the likeliest of a few sorts of attack on the inhibitor. For each, the precursor was lowered into the layer from up to 30 starts, held with its bonds half made, and annealed. The lowest structures were climbed to saddles, or scanned along those bonds. Where the top was low, the precursor was also drawn back out by stages, to look for a higher point on its way in. DFT then converged the best path's top and its products, but didn't follow the path between them. A saddle has a negative curvature in DFT along the reacting bonds, and may have soft unstable motions besides. Where none was reached, the top is a structure that springs held, without the springs' energy, which can lie above or below the true saddle. Where the way in has a top too, the values are for the one whose free energy at 500 K is estimated to be higher, and each rate takes whichever is higher by its own method and temperature. A second learned potential also annealed some of the best structures, and its structure is used where DFT found that clearly lower. A lower pose or path, or another reaction altogether, may exist.", "states": "All of these are r²SCAN+rVV10's, unless a key names another method. An atom's number is its place in the cell, and a bonded neighbour is any atom within about 1.3 times the sum of the covalent radii, which at a saddle can be a mere contact. Energies count from the surface before the step, with any arriving gas far away. A slab's gap and edges are those of the whole thin slab at its k-points, surface states and underside included, so they aren't the material's own. The dipole is the whole cell's, and is positive where its positive end is on top. The room above a site is the mean distance to the inhibitors' nearest heavy atom from points 1.5, 3 and 4.5 Å above it, each counted up to 6 Å. Positions are those of the precursor and the atoms that hold it, with the vacuum along +z.", "rates": "Rates are by transition-state theory, from each named method's energies on r²SCAN+rVV10's structures, with a value for each temperature. The spread is the range of the methods' logarithms. rev-vdW-DF2 and optB88-vdW are close kin, so their agreement shows little. Gases are ideal, with their translation, rigid rotation, symmetry number and spin. Estimated vibrations come from a rule of ours, which turns a gas's rigid motions into soft vibrations and is fitted to calculated ones, so their prefactors are only typical ones. On 919 calculated states, most of them outside that fit, it misses the free energy's thermal part by 12% on average (about 13-fold in a rate at 280 °C), and by far more with bulky ligands, so it's shifted to match a like calculated state where there is one. For a bulky precursor that is bonded or reacting on an insulator's layer, that shift instead comes from fits of ours to how tightly its structure is held, made on about 4,000 calculated states. With each face left out in turn, they miss those states' thermal part by 5% on average (about threefold in a rate at 250 °C). They're less sure in the most crowded states, and at a top that is no saddle. Every site is taken to cover 0.2 nm², to match the calculated one, to ignore its neighbours and to trap each molecule that strikes it while it's empty. Desorption follows from that by detailed balance. “At once” marks a constant over kT/h, about 10¹³ s⁻¹, where this theory fails and no spread is given. A reaction's rate is how fast an unreacted site is converted for good, if that were its only reaction. A product can fall back until its by-product leaves, or until a further step uses it up, which is assumed to take a second. Only the time that a site spends unreacted is counted, so a rate can exceed that step's. A reaction with no barrier, whose product lies below the bound molecule, is taken straight from the gas, with no wait as that molecule, so its rate is an upper limit. The rate includes the wait for a molecule, so it can't exceed the collisions, and methods that all reach that limit may still differ on the barrier. Tunnelling, other conformers and a weakly bound molecule's free gliding are left out, so the spread isn't the whole error. These are single steps on an ideal face, and not rates of growth."}, "known_errors": ["This method's transition states missed our check against measurements: r²SCAN+rVV10 put 18 of 19, mostly of small molecules on silicon and metals, lower against the gas than experiments do, and was off by 0.38 eV on average (76% of their mean size, or 3.7 decades in a rate at 250 °C), and rev-vdW-DF2 by 0.30 eV (59%). A second check judged r²SCAN+rVV10's mean errors by pass marks that we fixed beforehand. Its measurements are mostly of small molecules, and its desorptions mostly of weakly bound ones, near 200 K. The 55 free-energy barriers to desorption from metals were 22% off, mostly too high, which passes, but is no better than guessing one value for all (rev-vdW-DF2 was 30% off, mostly too low, and misses). Without Au and Ag r²SCAN+rVV10's error is 32%, which would miss. The 31 on bare oxides and graphite were 18% off, which passes (rev-vdW-DF2 was 29% off, and misses). The 20 prefactors of desorption were 1.5 decades off, mostly too high, which only just passes, but is no better than guessing one value for all. The 16 free-energy barriers to a first reaction on metals were 26% off, mostly too low, which misses (rev-vdW-DF2 was 26% off, mostly too low, and misses). The 14 free-energy barriers to a layer's decomposition on metals were 51% off, mostly too high, which misses, and is no better than guessing one value for all (rev-vdW-DF2 was 50% off, and misses). The worst was four times too high, in a perfect layer that left its fragments no free site, and 3 more layers gave no value. The 10 chances that a precursor reacts at a collision were 4.2 decades off, too high in 8, which misses, and is no better than guessing one value for all (rev-vdW-DF2 was 4.0 decades off, too high in 8, and misses). About half of those references are our estimates from the dose that saturates a face, whereas the calculation is for its best site. The 12 chances that H₂ or CH₄ reacts at a collision with a metal were 1.6 decades off, too high in 12, which passes (rev-vdW-DF2 was 1.0 decades off, too high in 10, and passes). The 43 full layers' densities were 27% off, which misses. On metals the outcome was right for 42 of 43 molecules that react on heating, and 18 of 27 that leave whole, which misses. Another 5 of its slowest cases hadn't ended. No rate was checked for a precursor of Mo, Ru or Hf, on a native oxide, or for any precursor on a layer.", "The layer is one packing in a small periodic cell, on an ideal slab, and a missing molecule repeats in every cell. A real layer has a range of gaps, and boundaries and dirt, and can spread aside to make room. A co-reactant can also change it, as by hydrolysing a silane's remaining ligands. So these numbers don't say whether a real film grows. No barrier in a layer has been checked against a measurement.", "Forty cases on layers were searched again, from another seed and with twice the effort. In r²SCAN+rVV10, 76 bound states moved by 0.06 eV on average (5% of the binding), and three were lower by 0.2 to 0.9 eV. 126 reactions' tops moved by 0.15 eV (13% of their mean distance from the gas's level): 12 were lower by 0.2 to 1.3 eV, and 14 higher by 0.2 to 1.0. So the fastest rate at 250 °C moved over a hundredfold on 17 of 75 faces. Both searches share their potentials and their rules for sites, and can miss the same path.", "Outside the rates, energies are electronic ones, extrapolated to no smearing, with no zero-point, thermal or entropy terms and no spin–orbit coupling. They hold for this slab and coverage, and the slab's size wasn't varied for this case.", "These are calculated steps on ideal slabs, and no forecast of whether or where a film grows, even where the methods agree. A rule that we built on such steps called 22 of 50 published cases of selective deposition rightly (44%), where always saying “no selectivity” gets 25.", "The Ta₂O₅ slab isn't in its lowest form. The values here count from the slab as it was prepared, unless they say otherwise."], "doubts": ["This is one patch of 1.3 nm² of one glass, whose sites differ from each other and from other patches'."], "on_the_full_layer": {"the_layer_alone": {"room_above_the_roomiest_site_Å": 3.6, "gap_eV": {"r²SCAN+rVV10": 2.07, "HSE06-D3(BJ)": 2.84}, "band_edges_from_the_vacuum_eV": {"r²SCAN+rVV10": {"highest_filled": -5.35, "lowest_empty": -3.27}, "HSE06-D3(BJ)": {"highest_filled": -5.81, "lowest_empty": -2.97}}, "dipole_e_Å": 0.17}, "binding": {"value": {"quantity": "adsorption energy of the whole precursor, which is negative where it binds", "eV": {"r²SCAN+rVV10": -1.56, "HSE06-D3(BJ)": -1.52, "optB88-vdW": -1.68, "rev-vdW-DF2": -1.19, "ωB97M-V": -1.86}, "agreement": "The slab's 5 methods with dispersion agree on the sign, and span 0.67 eV, or 43% of r²SCAN+rVV10's value."}, "held_by": "bonding of its N to the face's Ta and bonding of its Hf to an inhibitor's S", "shortest_distances_Å": {"its Hf to an inhibitor's S": 2.71, "its N to the face's Ta": 2.19}, "height_of_its_Hf_above_the_undisturbed_layer's_highest_heavy_atom_Å": -1.2, "bader_charge_of_the_bound_molecule_e": 0.11}, "reactions": [{"sort": "exchange of its NMe₂ with the face's O–H", "equation": "O–H* + Hf(NMe₂)₄ → O–Hf(NMe₂)₃* + HNMe₂"}, {"sort": "an attack at the S that anchors the inhibitor, with a ligand going to the face's Ta", "equation": "[C₄H₉S]* + Hf(NMe₂)₄ → NMe₂* + [C₄H₉S]Hf(NMe₂)₃"}], "not_searched": ["The layer leaves no site for a reaction in which the face's O–H bond parts.", "The clean face's reaction Hf(NMe₂)₄ → Hf(NMe₂)₃* + NMe₂* wasn't searched here."], "rates": {"celsius": [150, 250, 350], "gas_pressure_Pa": 10, "log10_collisions_with_a_site_per_second": [4.1, 4.1, 4.0], "the_whole_molecule": {"vibrations": "estimated", "entropy_of_adsorption_J_per_mol_K_at_250_C_and_1_bar": -300, "desorption": {"log10_prefactor_per_second_at_250_C": 23.6, "arrhenius_activation_energy_eV_at_250_C": {"r²SCAN+rVV10": 1.46, "optB88-vdW": 1.57, "HSE06-D3(BJ)": 1.41, "ωB97M-V": 1.76}, "log10_rate_constant_per_second": {"r²SCAN+rVV10": [6.2, 9.5, 11.8], "rev-vdW-DF2": [10.6, "at once", "at once"], "optB88-vdW": [4.8, 8.4, 10.8], "HSE06-D3(BJ)": [6.7, 9.9, 12.1], "ωB97M-V": [2.6, 6.6, 9.3], "spread": [8.0, null, null]}}, "log10_share_of_sites_taken_if_it_did_not_react": {"r²SCAN+rVV10": [-2.1, -5.4, -7.7], "rev-vdW-DF2": [-6.4, -9.0, -10.7], "optB88-vdW": [-0.7, -4.3, -6.8], "HSE06-D3(BJ)": [-2.6, -5.8, -8.1], "ωB97M-V": [0.0, -2.5, -5.3], "spread": [6.4, 6.5, 5.4]}}, "reactions": [{"equation": "O–H* + Hf(NMe₂)₄ → O–Hf(NMe₂)₃* + HNMe₂"}, {"equation": "[C₄H₉S]* + Hf(NMe₂)₄ → NMe₂* + [C₄H₉S]Hf(NMe₂)₃, where the inhibitor's group is in square brackets", "note": "Its energy rises all the way to its products, with no transition state.", "vibrations": "estimated", "log10_chance_that_a_colliding_molecule_reacts_before_it_leaves": {"r²SCAN+rVV10": [-0.1, -0.1, -0.2], "rev-vdW-DF2": [-0.2, -0.3, -0.4], "optB88-vdW": [-1.1, -1.0, -1.0], "HSE06-D3(BJ)": [-0.6, -0.6, -0.6], "ωB97M-V": [-0.2, -0.3, -0.3], "spread": [1.0, 0.9, 0.8]}, "log10_rate_per_site_per_second_if_it_were_the_only_reaction": {"r²SCAN+rVV10": [4.1, 4.0, 3.9], "rev-vdW-DF2": [3.9, 3.8, 3.7], "optB88-vdW": [2.9, 3.0, 3.1], "HSE06-D3(BJ)": [3.6, 3.5, 3.4], "ωB97M-V": [2.8, 3.8, 3.7], "spread": [1.3, 1.0, 0.8]}}]}}, "on_the_layer_with_one_molecule_missing": {"the_layer_alone": {"room_above_the_roomiest_site_Å": 3.5, "gap_eV": {"r²SCAN+rVV10": 2.08, "HSE06-D3(BJ)": 2.84}, "band_edges_from_the_vacuum_eV": {"r²SCAN+rVV10": {"highest_filled": -5.36, "lowest_empty": -3.29}, "HSE06-D3(BJ)": {"highest_filled": -5.83, "lowest_empty": -2.99}}, "dipole_e_Å": 0.14}, "binding": {"origin": "It was proposed on the full layer, and DFT began from that layer's structures less the missing molecule, since the search here had found nothing as low.", "value": {"quantity": "adsorption energy of the whole precursor, which is negative where it binds", "eV": {"r²SCAN+rVV10": -1.63, "HSE06-D3(BJ)": -1.65, "optB88-vdW": -1.79, "rev-vdW-DF2": -1.31, "ωB97M-V": -1.9}, "agreement": "The slab's 5 methods with dispersion agree on the sign, and span 0.59 eV, or 36% of r²SCAN+rVV10's value."}, "held_by": "bonding of its N to the face's Ta and bonding of its Hf to an inhibitor's S", "shortest_distances_Å": {"its Hf to an inhibitor's S": 2.74, "its N to the face's Ta": 2.21}, "height_of_its_Hf_above_the_undisturbed_layer's_highest_heavy_atom_Å": -1.6, "bader_charge_of_the_bound_molecule_e": 0.12}, "reactions": [{"sort": "exchange of its NMe₂ with the face's O–H", "equation": "O–H* + Hf(NMe₂)₄ → O–Hf(NMe₂)₃* + HNMe₂, where the product has changes beyond this equation (with all the products on the surface, 1 more N–H bond formed with the surface's H)", "outcome": "No barrier to the change of bonds was calculated, since in the learned potential this path's top lay over 0.4 eV under the gas, and the precursor didn't stay whole at its start.", "values": [{"quantity": "reaction energy with all the products on the surface, from the layer and the gas apart", "eV": {"r²SCAN+rVV10": -3.55, "HSE06-D3(BJ)": -3.56, "optB88-vdW": -3.7, "rev-vdW-DF2": -3.16, "ωB97M-V": -3.89}, "agreement": "The slab's 5 methods with dispersion agree on the sign, and span 0.73 eV, or 21% of r²SCAN+rVV10's value."}, {"quantity": "reaction energy with its last product in the gas, from the layer and the gas apart", "eV": {"r²SCAN+rVV10": -1.67, "HSE06-D3(BJ)": -1.81, "optB88-vdW": -1.76, "rev-vdW-DF2": -1.44, "ωB97M-V": -1.81}, "agreement": "The slab's 5 methods with dispersion agree on the sign, and span 0.37 eV, or 22% of r²SCAN+rVV10's value."}], "states": [{"state": "the products on the surface", "energy_eV": -3.55, "lengths_Å": {"H94–N150": 1.02, "Hf139–O93": 2.08, "O93–H94": 2.44, "Hf139–N150": 2.36}, "height_of_its_Hf_above_the_undisturbed_layer's_highest_heavy_atom_Å": -1.6, "other_changes_among_the_surface's_own_bonds": "Ta62–O83 and O83–H96 parted", "bonded_neighbours_Å": {"O93": "Ta77 1.89, Hf139 2.08", "H94": "N150 1.02", "Hf139": "N159 2.06, N141 2.10, N168 2.33, N150 2.36, O93 2.08, S129 2.69", "N150": "H94 1.02, C149 1.47, C151 1.48, Hf139 2.36"}, "bader_charges_e": {"O93": -1.25, "H94": 0.38, "Hf139": 2.53, "N150": -1.11}, "gap_eV": {"r²SCAN+rVV10": 2.1, "HSE06-D3(BJ)": 2.87}, "dipole_e_Å": 0.96}, {"state": "the surface without what leaves", "energy_eV": -1.67, "lengths_Å": {"Hf139–O93": 2.03}, "height_of_its_Hf_above_the_undisturbed_layer's_highest_heavy_atom_Å": -1.8, "other_changes_among_the_surface's_own_bonds": "Ta62–O83 parted", "bonded_neighbours_Å": {"O93": "Ta77 1.86, Hf139 2.03", "Hf139": "O93 2.03, N141 2.04, N159 2.06, N168 2.06, S129 2.82"}, "bader_charges_e": {"O93": -1.22, "Hf139": 2.46}, "gap_eV": {"r²SCAN+rVV10": 1.78, "HSE06-D3(BJ)": 2.63}, "dipole_e_Å": 0.35}], "positions_Å": {"the products on the surface": "Ta77 6.47 0.19 16.09; O93 6.29 -0.18 17.93; H94 5.16 0.97 19.77; H96 7.09 -2.63 17.23; S129 4.03 -2.66 17.61; Hf139 5.76 -1.59 19.36; C140 4.84 -2.71 22.16; N141 5.03 -2.99 20.75; C142 4.63 -4.36 20.52; H143 5.21 -1.72 22.43; H144 3.77 -2.76 22.44; H145 5.36 -3.44 22.80; H146 5.29 -5.06 21.07; H147 4.66 -4.62 19.46; H148 3.60 -4.55 20.88; C149 3.89 0.42 21.25; N150 4.41 0.28 19.89; C151 3.38 0.64 18.90; H152 3.17 -0.37 21.44; H153 4.71 0.33 21.97; H154 3.40 1.39 21.39; H155 3.02 1.66 19.06; H156 2.54 -0.06 19.00; H157 3.78 0.55 17.89; C158 7.77 -1.65 21.79; N159 7.18 -0.91 20.69; C160 7.85 0.37 20.56; H161 7.38 -2.66 21.84; H162 7.59 -1.16 22.76; H163 8.86 -1.71 21.67; H164 7.49 0.92 19.69; H165 7.72 0.99 21.46; H166 8.94 0.24 20.44; C167 7.09 -4.38 18.24; N168 7.28 -2.92 18.20; C169 8.68 -2.61 18.53; H170 6.11 -4.63 17.85; H171 7.86 -4.88 17.65; H172 7.18 -4.71 19.28; H173 9.35 -3.01 17.76; H174 8.81 -1.53 18.64; H175 8.93 -3.07 19.48"}, "notes_on_the_results": {"doubts": ["Bonds that the equation doesn't show have changed in the products on the surface (H96–N168 formed), and its energy includes that."]}}, {"sort": "an attack at the S that anchors the inhibitor, with a ligand going to the face's Ta", "equation": "[C₄H₉S]* + Hf(NMe₂)₄ → NMe₂* + [C₄H₉S]Hf(NMe₂)₃", "outcome": "Its products lie above any top that was found, so it rises to them.", "values": [{"quantity": "reaction energy with its last product in the gas, from the layer and the gas apart", "eV": {"r²SCAN+rVV10": -0.27, "HSE06-D3(BJ)": -0.22, "optB88-vdW": -0.21, "rev-vdW-DF2": -0.26, "ωB97M-V": -0.26}, "agreement": "The slab's 5 methods with dispersion agree on the sign, and span 0.06 eV, or 22% of r²SCAN+rVV10's value."}], "states": [{"state": "the surface without what leaves", "energy_eV": -0.27, "lengths_Å": {"N141–Ta72": 1.95}, "bonded_neighbours_Å": {"Ta72": "O56 1.88, O68 1.91, O66 1.93, O63 2.07, N141 1.95", "N141": "C140 1.45, C142 1.46, Ta72 1.95"}, "bader_charges_e": {"Ta72": 2.89, "N141": -1.25}, "gap_eV": {"r²SCAN+rVV10": 2.15, "HSE06-D3(BJ)": 2.92}, "dipole_e_Å": 0.24}]}], "not_searched": ["The layer leaves no site for a reaction in which the face's O–H bond parts.", "The clean face's reaction Hf(NMe₂)₄ → Hf(NMe₂)₃* + NMe₂* wasn't searched here."], "rates": {"celsius": [150, 250, 350], "gas_pressure_Pa": 10, "log10_collisions_with_a_site_per_second": [4.1, 4.1, 4.0], "the_whole_molecule": {"vibrations": "estimated", "entropy_of_adsorption_J_per_mol_K_at_250_C_and_1_bar": -296, "desorption": {"log10_prefactor_per_second_at_250_C": 23.3, "arrhenius_activation_energy_eV_at_250_C": {"r²SCAN+rVV10": 1.52, "rev-vdW-DF2": 1.2, "optB88-vdW": 1.68, "HSE06-D3(BJ)": 1.54, "ωB97M-V": 1.79}, "log10_rate_constant_per_second": {"r²SCAN+rVV10": [5.2, 8.7, 11.0], "rev-vdW-DF2": [9.1, 11.8, "at once"], "optB88-vdW": [3.3, 7.2, 9.8], "HSE06-D3(BJ)": [5.0, 8.5, 10.9], "ωB97M-V": [2.0, 6.1, 8.9], "spread": [7.1, 5.7, null]}}, "log10_share_of_sites_taken_if_it_did_not_react": {"r²SCAN+rVV10": [-1.1, -4.6, -7.0], "rev-vdW-DF2": [-4.9, -7.7, -9.6], "optB88-vdW": [-0.1, -3.1, -5.7], "HSE06-D3(BJ)": [-0.9, -4.4, -6.8], "ωB97M-V": [0.0, -2.1, -4.8], "spread": [4.9, 5.6, 4.8]}}, "reactions": [{"equation": "O–H* + Hf(NMe₂)₄ → O–Hf(NMe₂)₃* + HNMe₂, where the product has changes beyond this equation (with all the products on the surface, 1 more N–H bond formed with the surface's H)", "note": "No barrier was found on the path to its product, so its rate is an upper limit.", "vibrations": "estimated", "desorption_of_its_by_product": {"log10_prefactor_per_second_at_250_C": 19.2, "arrhenius_activation_energy_eV_at_250_C": {"r²SCAN+rVV10": 1.68, "rev-vdW-DF2": 1.52, "optB88-vdW": 1.74, "HSE06-D3(BJ)": 1.55, "ωB97M-V": 1.88}, "log10_rate_constant_per_second": {"r²SCAN+rVV10": [-0.8, 3.0, 5.6], "rev-vdW-DF2": [1.0, 4.5, 6.9], "optB88-vdW": [-1.6, 2.4, 5.1], "HSE06-D3(BJ)": [0.8, 4.3, 6.7], "ωB97M-V": [-3.3, 1.1, 4.0], "spread": [4.3, 3.4, 2.9]}}, "log10_chance_that_a_colliding_molecule_reacts_before_it_leaves": {"r²SCAN+rVV10": [0.0, 0.0, 0.0], "rev-vdW-DF2": [0.0, 0.0, 0.0], "optB88-vdW": [0.0, 0.0, 0.0], "HSE06-D3(BJ)": [0.0, 0.0, 0.0], "ωB97M-V": [0.0, 0.0, 0.0], "spread": [0.0, 0.0, 0.0]}, "log10_rate_per_site_per_second_if_it_were_the_only_reaction": {"r²SCAN+rVV10": [4.1, 4.1, 4.0], "rev-vdW-DF2": [4.1, 4.1, 4.0], "optB88-vdW": [4.1, 4.1, 4.0], "HSE06-D3(BJ)": [4.1, 4.1, 4.0], "ωB97M-V": [4.1, 4.1, 4.0], "spread": [0.0, 0.0, 0.0]}}, {"equation": "[C₄H₉S]* + Hf(NMe₂)₄ → NMe₂* + [C₄H₉S]Hf(NMe₂)₃, where the inhibitor's group is in square brackets", "note": "Its energy rises all the way to its products, with no transition state.", "vibrations": "estimated", "log10_rate_per_site_per_second_if_it_were_the_only_reaction": {"r²SCAN+rVV10": [4.1, 4.1, 4.0], "rev-vdW-DF2": [4.1, 4.1, 4.0], "optB88-vdW": [4.1, 4.1, 4.0], "HSE06-D3(BJ)": [4.1, 4.1, 4.0], "ωB97M-V": [4.0, 4.1, 4.0], "spread": [0.1, 0.0, 0.0]}}]}}, "run_times": ["annealing of the layer with the learned potential PET-MAD and D3(BJ), 2 runs (138 to 150 atoms): 360 to 616 s each on 16 vCPUs (AMD EPYC, Intel Xeon).", "search for the precursor's poses on the layer with the learned potential PET-MAD and D3(BJ), 2 runs (175 to 187 atoms): 750 to 809 s each on 16 vCPUs (AMD EPYC, Intel Xeon).", "search for the precursor's reaction in the layer with the learned potential PET-MAD and D3(BJ), 4 runs (175 to 187 atoms): 2,743 to 5,286 s each on 16 vCPUs (AMD EPYC, Intel Xeon).", "r²SCAN+rVV10 relaxation of a molecule in the DFT code, with the learned potential PET-MAD choosing the steps, 3 runs (37 to 42 atoms): 101 to 120 s each on 16 vCPUs (AMD EPYC, Intel Xeon).", "r²SCAN+rVV10 single point of a molecule in the DFT code, with a search for lower electronic states, 3 runs (37 to 42 atoms): 54 to 96 s each on 16 vCPUs (AMD EPYC).", "r²SCAN+rVV10 relaxation, with the learned potential PET-MAD choosing the steps, 21 runs (133 to 187 atoms): 32 to 338 s each on 16 vCPUs (AMD EPYC, Intel Xeon).", "anneals by molecular dynamics, and relaxations with a learned potential, and not DFT, 6 runs (175 to 187 atoms): 45 to 179 s each on one shared H100.", "r²SCAN+rVV10 single point, with a search for lower electronic states, 16 runs (133 to 187 atoms): 156 to 239 s each on 16 vCPUs (AMD EPYC, Intel Xeon).", "r²SCAN+rVV10 search for a saddle in the DFT code, with the learned potential PET-MAD choosing the steps, 2 runs (187 atoms): 600 to 827 s each on 16 vCPUs (AMD EPYC).", "r²SCAN+rVV10 relaxation of a molecule in the DFT code, with the learned potential PET-MAD choosing the steps (10 atoms): 20 s on 8 vCPUs (AMD EPYC).", "r²SCAN+rVV10 single point of a molecule in the DFT code, with a search for lower electronic states (10 atoms): 21 s on 8 vCPUs (AMD EPYC).", "r²SCAN+rVV10 held relaxation, with the learned potential PET-MAD choosing the steps, 4 runs (175 to 187 atoms): 77 to 308 s each on 16 vCPUs (AMD EPYC).", "rev-vdW-DF2 single point, with a search for lower electronic states, 3 runs (138 to 175 atoms): 73 to 290 s each on 16 vCPUs (AMD EPYC, Intel Xeon).", "optB88-vdW single point, with a search for lower electronic states, 3 runs (138 to 175 atoms): 78 to 108 s each on 16 vCPUs (AMD EPYC).", "HSE06-D3(BJ) single point, with a search for lower electronic states, 2 runs (138 to 150 atoms): 21 to 24 s each on one H200.", "ωB97M-V single point, with a search for lower electronic states, 2 runs (138 to 150 atoms): 52 to 56 s each on one H200.", "rev-vdW-DF2 single point of a molecule in the DFT code, with a search for lower electronic states, 3 runs (37 to 42 atoms): 31 to 53 s each on 16 vCPUs (AMD EPYC).", "optB88-vdW single point of a molecule in the DFT code, with a search for lower electronic states, 3 runs (37 to 42 atoms): 23 to 54 s each on 16 vCPUs (AMD EPYC).", "HSE06-D3(BJ) single point of a molecule in the DFT code, with a search for lower electronic states (37 atoms): 22 s on one H200.", "ωB97M-V single point of a molecule in the DFT code, with a search for lower electronic states, 2 runs (37 to 42 atoms): 23 to 55 s each on one H200.", "rev-vdW-DF2 single point of a molecule in the DFT code, with a search for lower electronic states (10 atoms): 14 s on 8 vCPUs (AMD EPYC).", "optB88-vdW single point of a molecule in the DFT code, with a search for lower electronic states (10 atoms): 15 s on 8 vCPUs (AMD EPYC).", "HSE06-D3(BJ) single point of a molecule in the DFT code, with a search for lower electronic states (10 atoms): 18 s on 8 vCPUs (AMD EPYC).", "ωB97M-V single point of a molecule in the DFT code, with a search for lower electronic states (10 atoms): 42 s on 8 vCPUs (AMD EPYC).", "HSE06-D3(BJ) single point of a molecule in the DFT code, with a search for lower electronic states (42 atoms): 13 s on one H100.", "rev-vdW-DF2 single points on 7 structures in the DFT code, with a search for lower electronic states (187 atoms): 676 s on 16 vCPUs (AMD EPYC).", "optB88-vdW single points on 7 structures in the DFT code, with a search for lower electronic states (187 atoms): 788 s on 16 vCPUs (AMD EPYC).", "HSE06-D3(BJ) single points on 7 structures in the DFT code, with a search for lower electronic states (187 atoms): 368 s on one H200.", "ωB97M-V single points on 7 structures in the DFT code, with a search for lower electronic states (187 atoms): 415 s on one H200.", "HSE06-D3(BJ) single point of a molecule in the DFT code, with a search for lower electronic states (42 atoms): 91 s on 16 vCPUs (AMD EPYC).", "ωB97M-V single point of a molecule in the DFT code, with a search for lower electronic states (42 atoms): 209 s on 16 vCPUs (AMD EPYC).", "rev-vdW-DF2 single points on 6 structures in the DFT code, with a search for lower electronic states (175 atoms): 450 s on 16 vCPUs (AMD EPYC).", "optB88-vdW single points on 6 structures in the DFT code, with a search for lower electronic states (175 atoms): 536 s on 16 vCPUs (AMD EPYC).", "HSE06-D3(BJ) single points on 6 structures in the DFT code, with a search for lower electronic states (175 atoms): 3,436 s on 16 vCPUs (AMD EPYC).", "ωB97M-V single points on 6 structures in the DFT code, with a search for lower electronic states (175 atoms): 10,414 s on 16 vCPUs (AMD EPYC).", "HSE06-D3(BJ) single point, with a search for lower electronic states (175 atoms): 512 s on 16 vCPUs (AMD EPYC).", "ωB97M-V single point, with a search for lower electronic states (175 atoms): 2,124 s on 16 vCPUs (AMD EPYC)."]}